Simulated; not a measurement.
{"formula": "Y6WO12", "space_group": "R-3", "property": "effective masses", "method": {"name": "r²SCAN without spin–orbit coupling or phonons, as the bare bands' conductivity masses, averaged over each edge's carriers at 300 K", "program": "The DFT code and BoltzTraP2 26.3.1"}, "notes": ["A carrier's mass is the harmonic mean over directions.", "The distance to the next band is the least at one k-point, among the states within 0.1 eV of the edge.", "Spin–orbit coupling on its heavy atoms can change the masses markedly.", "Coordinates of k are in the reciprocal axes of the conventional cell.", "The remaining notes are on the crystal's structure and ground state.", "In a wide-gap oxide of Ti, V, Nb, Ta, Mo or W, the gap in r²SCAN is typically 0 to 15% below the measured edge of absorption, by our tests."], "caution": "Some of these results are doubtful; see the notes after them.", "structure": {"cell": {"a": 9.762, "c": 9.323}, "sites": [["Y", "18f", 0.0419, 0.2546, 0.6439], ["W", "3a", 0, 0, 0], ["O", "18f", 0.0318, 0.2234, 0.4002], ["O", "18f", 0.0377, 0.1825, 0.8878]], "relaxed_in": "r²SCAN", "starting_structure": "a measured one from the Crystallography Open Database"}, "values": {"electron_mass_mₑ": 9.4, "electron_masses_by_direction_mₑ": {"in the ab plane": 15, "along c": 5.4}, "electron_density_of_states_mass_mₑ": 13, "effective_density_of_conduction_states_at_300_K_per_cm3": 1.2e+21, "conduction_bottom_at": "near k = (0.02, 0.92, 0.04)", "distance_to_the_next_conduction_band_eV": 0.05, "hole_mass_mₑ": 3.8, "hole_masses_by_direction_mₑ": {"in the ab plane": 2.9, "along c": 9.1}, "hole_density_of_states_mass_mₑ": 12, "effective_density_of_valence_states_at_300_K_per_cm3": 1e+21, "valence_top_at": "near k = (0.47, −0.4, 0.17)", "distance_to_the_next_valence_band_eV": 0.0}, "ground_state": {"method": "r²SCAN", "program": "dft", "energy_above_hull_meV_per_atom": 0, "magnetic_order": "none"}, "notes_on_the_results": {"on_the_method": {"known_error": "We have no test on bands as narrow as its electrons' and holes', whose masses depend strongly on the functional, and whose real carriers often hop as small polarons."}}, "run_times": {"this_property": ["r²SCAN single point with band energies, 5 runs (19 atoms, 54 k-points): from 7 s (bands at 46 k-points) to 28 s (bands at 320 k-points) on 16 vCPUs, summing to 85 s.", "r²SCAN single point with band energies (19 atoms, 54 k-points, bands at 2 k-points): 8 s on 4 vCPUs (AMD EPYC).", "BoltzTraP2, band interpolation and Boltzmann transport (19 atoms, 8 bands, 574 irreducible k-points): 6 s on 4 vCPUs (AMD EPYC).", "Together these used 24 vCPU-minutes."]}}